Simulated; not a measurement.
{"formula": "Tl2PbNiF6", "space_group": "Pmmn", "property": "magnetic ground state among collinear orders", "method": {"name": "r²SCAN+U (U = 2.4 eV on Ni)", "program": "dft", "known_error": "On oxides and halides with a U in our tests, it told rightly whether a magnet has a net moment or is an antiferromagnet in 158 of 184, missed measured ordered moments by 0.3 μB on average, and gave an order to 10 of 11 that really have none. Its competing phases and elements may have used any of our builds. Put on one zero, their energies agreed within 0.13 meV per atom in nine of ten, but about one magnetic run in fifty ended in another state."}, "notes": ["The moments are spins alone, and a site's is that within a sphere whose radius is about 0.4 of its atom's shortest bond.", "The values with spin–orbit coupling rest on a further run, with no atom moved and the spins started along c. All the others leave it out.", "In our tests on five chlorides and bromides, the gap in r²SCAN with a U was up to 1.5 eV too narrow. We have tested no fluoride, whose gap may be several eV too narrow.", "With spin–orbit coupling a gap in r²SCAN+U is usually too narrow, so it needn't be nearer the real one than the gap without."], "caution": "Some of these results are doubtful; see the notes after them.", "structure": {"origin_choice": 2, "cell": {"a": 5.999, "b": 8.748, "c": 6.554}, "sites": [["Tl", "4e", 0.25, 0.0229, 0.2112], ["Pb", "2a", 0.25, 0.25, 0.7117], ["Ni", "2b", 0.25, 0.75, 0.7807], ["F", "4e", 0.25, 0.5198, 0.7965], ["F", "4f", 0.5043, 0.25, 0.0059], ["F", "4f", 0.5093, 0.25, 0.4289]], "relaxed_in": "r²SCAN+U (U = 2.4 eV on Ni)", "starting_structure": "a calculated one from the Alexandria database"}, "values": {"magnetic_order": "antiferromagnetic", "kind_of_order_is_decided_in_this_method": true, "net_moment_μB_per_formula_unit": 0.0, "site_moments_μB": {"Ni": [1.74, -1.74]}, "with_spin_orbit": {"sizes_of_spin_moments_μB": {"Ni": 1.74}}, "without_it_on_the_same_k_points": {"sizes_of_spin_moments_μB": {"Ni": 1.74}}, "list_of_orders": [{"order": "the ground state's order (spins opposed in none of the Ni–Ni pairs at 6.00 Å, none at 6.03 Å, all at 6.46 Å and all at 6.55 Å)", "energy_meV_per_magnetic_atom": -2.8}, {"order": "spins opposed in none of the Ni–Ni pairs at 6.00 Å, half at 6.03 Å, half at 6.46 Å and all at 6.55 Å", "energy_meV_per_magnetic_atom": -2.6}, {"order": "spins opposed in all of the Ni–Ni pairs at 6.00 Å, half at 6.03 Å, half at 6.46 Å and none at 6.55 Å", "energy_meV_per_magnetic_atom": -1.8}, {"order": "spins opposed in none of the Ni–Ni pairs at 6.00 Å, all at 6.03 Å, none at 6.46 Å and all at 6.55 Å", "energy_meV_per_magnetic_atom": -1.7}, {"order": "parallel spins", "energy_meV_per_magnetic_atom": 0}]}, "ground_state": {"method": "r²SCAN+U", "program": "dft", "energy_above_hull_meV_per_atom": 36}, "notes_on_the_results": {"notes": ["By their coarse meshes of k-points, the list's energies can be several meV off.", "Spins are parallel out to 6.03 Å, and opposed in all of the Ni–Ni pairs at 6.46 Å and in all at 6.55 Å. The spins form (001) layers 2.9 to 3.7 Å apart, two up and two down.", "This is the lowest state found from nine collinear starts. The list's distances and energies, per Ni, are from rougher runs with fewer k-points, on the structure relaxed from parallel spins. With the full k-points, and relaxed only where that promised a gain, this state lies 2.7 meV per Ni below parallel spins. Relaxing this order promised next to no gain, so its structure is the one to which the parallel start relaxed. The list leaves out further states, from −0.8 up.", "The ground state's band edges weren't searched for again with spin–orbit coupling, so its gap with that may be too wide."]}}